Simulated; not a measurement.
{"formula": "Ba4PHS2", "space_group": "Imma", "property": "orbital make-up of the electronic states", "method": {"name": "r²SCAN+rVV10, with Löwdin's projections of the states", "program": "our DFT code", "known_error": "In our tests on 61 crystals, our DFT code and VASP agreed within 0.05 eV on a centre and 1 point on a share nine times in ten, but another choice of orbitals often changes a share by 10 to 60% of itself, and typically moves a centre by 0.1 eV, or by 0.3 for an early metal's d and 0.7 for a metal's p."}, "notes": ["Our DFT code projects the states on free atoms' orbitals, made orthogonal by Löwdin's method, and our own script averages over energy, so counts and shares are approximate.", "A shell's centre is the mean energy of the middle 80% of its filled states, over all its element's atoms, and its marks are the means around their 10% and 90% points. Its count includes its share of the bonds, so a formally empty shell has one too.", "Energies are from the valence-band top, and states are counted down to −12 eV, or −17 for Ba 5p, P 3p and S 3p. A shell may have gaps between its marks, so its centre is a mean and needn't be a level. Weight in a distant band can pull a mark far out, and the centre too.", "The shares of the highest filled and the lowest empty state are means over any states that are degenerate with them. Those within 0.3 eV can differ, since a flatter band nearby can outweigh that state.", "The rest of the states lies in shells that aren't named, such as most elements' outer s, or in no orbital, as between the atoms. Most metals' empty p shells aren't projected on, so their neighbours' counts and shares take in part of that weight.", "The empty d shell of Ba is projected on for the shares, and not for the counts.", "The d shell of Ba is wide enough to take in part of the neighbours' states, so its weight in the filled states can be too high.", "These states are calculated without spin–orbit coupling, which would split Ba 5p."], "caution": "The crystal's structure or ground state is in some doubt; see the notes after the results.", "structure": {"cell": {"a": 9.055, "b": 9.058, "c": 12.639}, "sites": [["Ba", "8h", 0, 0.0033, 0.2488], ["Ba", "8i", 0.2428, 0.25, 0.4977], ["P", "4c", 0.25, 0.25, 0.25], ["H", "4a", 0, 0, 0], ["S", "4b", 0, 0, 0.5], ["S", "4d", 0.25, 0.25, 0.75]], "relaxed_in": "r²SCAN+rVV10", "starting_structure": "a calculated one from the Alexandria database"}, "values": {"filled_shells": {"Ba 5p": {"electrons_per_atom": 6.0, "centre_eV": -13.19, "lower_mark_eV": -13.9, "upper_mark_eV": -12.3}, "P 3p": {"electrons_per_atom": 5.0, "centre_eV": -0.59, "lower_mark_eV": -1.5, "upper_mark_eV": -0.3}, "H 1s": {"electrons_per_atom": 1.6, "centre_eV": -2.9, "lower_mark_eV": -3.3, "upper_mark_eV": -2.3}, "S 3p": {"electrons_per_atom": 5.5, "centre_eV": -2.5, "lower_mark_eV": -3.0, "upper_mark_eV": -2.1}}, "shares_within_0.3_eV_of_the_valence_band_top_percent": {"P 3p": 68, "Ba 5d": 24, "S 3p": 5, "the rest": 4}, "shares_within_0.3_eV_of_the_conduction_band_bottom_percent": {"Ba 5d": 95, "P 3p": 1, "S 3p": 1, "the rest": 3}, "shares_of_the_highest_filled_state_percent": {"P 3p": 72, "Ba 5d": 13, "S 3p": 11, "the rest": 4}, "shares_of_the_lowest_empty_state_percent": {"Ba 5d": 98, "the rest": 2}}, "ground_state": {"method": "r²SCAN+rVV10", "program": "our DFT code", "energy_above_hull_meV_per_atom": 70, "magnetic_order": "none"}, "notes_on_the_results": {"notes": ["The highest energy at which Ba 5p holds most of the states is −12.63 eV, and the next band begins 0.85 eV above that.", "The remaining notes are on the crystal's structure and ground state.", "At its size, the gap in r²SCAN+rVV10 is typically 20 to 40% too narrow, by our tests, and can be under half the real one."]}, "run_times": {"this_property": ["Our DFT code, r²SCAN+rVV10 single point with density of states, 2 runs (16 atoms, 5×5×5 k-mesh, 9×9×9 k-mesh for the density of states): 90 s to 1.9 min each on 16 vCPUs (Intel Xeon).", "Of these, the runs added for the analysis of the shells (methods run: r²SCAN+rVV10) used 24 vCPU-minutes.", "Of these, the runs added for the analysis of the band edges (methods run: r²SCAN+rVV10) used 30 vCPU-minutes.", "A calculation may also rest on runs that weren't added for it."]}}